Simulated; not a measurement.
{"formula": "AgGaTeSe", "space_group": "I2_12_12_1", "property": "quasiparticle band gap", "method": {"name": "G₀W₀ from r²SCAN with the DFT code's correction for the incomplete basis, without phonons or spin–orbit coupling, but for the values that name the coupling", "program": "The DFT code, with the basis correction from", "known_error": "In our tests on 29 compounds of Ag, G₀W₀ from r²SCAN with the basis correction and the self-energy's diagonal alone missed 16 measured band gaps by 0.2 eV on average (by 7% in the median) and by 0.4 at worst, and was too wide in 4 and too narrow in 12. It lay from 0.27 eV below to 0.70 eV above the 13 measured optical gaps, which excitons can lower, and differed from them by 9% in the median. Spin–orbit coupling was included in those tests."}, "notes": ["For the gap with spin–orbit coupling, each band edge is moved as the coupling moves it in r²SCAN."], "values": {"band_gap_eV": 1.52, "gap_type": "direct", "valence_top_at": "Γ", "conduction_bottom_at": "Γ", "least_direct_gap_eV": 1.52, "numerical_error_eV": 0.25, "quasiparticle_weight_at_valence_top": 0.76, "quasiparticle_weight_at_conduction_bottom": 0.78, "gap_between_the_same_states_in_r²SCAN_eV": 0.83, "gap_between_the_same_states_with_bare_exchange_eV": 6.7, "band_gap_with_spin_orbit_eV": 1.4, "least_direct_gap_with_spin_orbit_eV": 1.4}, "structure": {"cell": {"a": 6.056, "b": 6.284, "c": 11.436}, "sites": [["Ag", "4c", 0, 0.25, 0.1086], ["Ga", "4c", 0, 0.25, 0.6192], ["Te", "4a", 0.7381, 0, 0.25], ["Se", "4b", 0.25, 0.9623, 0]], "relaxed_in": "r²SCAN+rVV10", "starting_structure": "a calculated one from the Materials Project"}, "ground_state": {"method": "r²SCAN+rVV10", "program": "dft", "energy_above_hull_meV_per_atom": 15, "band_gap_eV": 0.81, "band_gap_with_spin_orbit_eV": 0.67, "magnetic_order": "none"}, "notes_on_the_results": {"notes": ["G₀W₀ starts from r²SCAN without rVV10, whose gap on this structure is 0.83 eV.", "On 64 k-points, with the screening and the empty bands cut off at 100 eV, G₀W₀'s gap is an unconverged 1.29 eV between the final edge states. Extrapolating the mesh, from 32 and 64 points, changes that by +0.05 eV. The DFT code's own correction for the incomplete basis, taken from two further runs on that finer mesh, one without it and one with it and with the program's own choice of bands and screening cutoff, changes it by +0.18 eV. The numerical error is about ±0.25 eV, mostly from the basis. The basis's share of that error isn't measured for this crystal, but is taken as 40% of the correction, and at least 0.25 eV.", "The compact d levels of Ag converge very slowly with the basis in GW, so where they form a band edge, the gap rests on the DFT code's correction for that basis, and may be off by a few tenths of an eV.", "As is usual, this G₀W₀ takes only the self-energy's diagonal, and linearises the quasiparticle equation. The weights Z are from the runs without the basis correction.", "The DFT code gives the quasiparticle levels and their correction for the basis, and our own scripts extrapolate them in k-points and interpolate them onto a denser mesh of k-points."]}, "run_times": {"this_property": ["G₀W₀@r²SCAN quasiparticle energies with their ground state, 2 runs (8 atoms, 558 bands, 100 eV screening cutoff): 21 s (32 k-points) and 42 s (4×4×4 k-mesh) on 16 vCPUs (AMD EPYC).", "r²SCAN+rVV10 single point with band energies (8 atoms, 5×5×5 k-mesh, bands at 13 k-points): 11 s on 4 vCPUs (Intel Xeon 6975P-C).", "r²SCAN+rVV10 single point with band energies (8 atoms, 5×5×5 k-mesh, bands at 1 k-point): 4 s on 16 vCPUs (AMD EPYC).", "G₀W₀@r²SCAN quasiparticle energies without the basis correction, with their ground state (8 atoms, 4×4×4 k-mesh, 558 bands, 100 eV screening cutoff): 6.9 min on 4 vCPUs (Intel Xeon).", "G₀W₀@r²SCAN quasiparticle energies with the basis correction, with their ground state (8 atoms, 4×4×4 k-mesh, 353 bands, 100 eV screening cutoff): 5.0 min on 4 vCPUs (Intel Xeon).", "r²SCAN single point, 2 runs (8 atoms): 12 s (48 k-points) and 18 s (180 k-points) on 4 vCPUs (AMD EPYC).", "r²SCAN single point with band energies, 3 runs (8 atoms, 5×5×5 k-mesh): from 11 s (bands at 1 k-point) to 37 s (bands at 102 k-points) on 4 vCPUs, summing to 67 s.", "r²SCAN+SOC single point with band energies (8 atoms, 72 k-points, with a search for the band edges over many further k-points): 23 s on 16 vCPUs (Intel Xeon).", "Together these used 79 vCPU-minutes."]}}